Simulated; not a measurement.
{"formula": "InAlO3", "space_group": "Pnma", "property": "Seebeck coefficient against doping and temperature", "of": {"carriers": "electrons"}, "method": {"name": "Boltzmann equation at a constant relaxation time, on r²SCAN's bands with spin–orbit coupling", "program": "The DFT code and BoltzTraP2 26.3.1", "known_error": "In our only tests with gaps over 1 eV in r²SCAN, on three oxides and TiCoSb, whose gaps reach 2.2 eV, it fell short of all 14 measured coefficients, typically by a third."}, "notes": ["BoltzTraP2 interpolated the bands from 126 k-points that symmetry leaves distinct, and misses further points near the edges by about 3 meV.", "Each mass is that of one parabolic band with as many electrons and the same conductivity or Seebeck coefficient.", "The values without an axis are for grains of all orientations side by side.", "While one sign of carrier conducts, the coefficient depends on how the relaxation time changes with energy, and not on its length. The second set of values has scattering in proportion to the density of states, which in doped crystals missed measurements by more, nearly always falling short, and sometimes had the wrong sign.", "The highest power factor is sought among the dopings of 10¹⁷ to 10²¹ per cm³ that give the coefficient the carriers' own sign, and leave the Fermi level within 0.5 eV of the gap.", "Doping only moves the Fermi level in the static crystal's bands, which is crude at 10²¹ per cm³. Phonon drag and polarons are left out, and whether the crystal can be so doped or so heated isn't calculated.", "The remaining notes are on the crystal's structure and ground state.", "The gap in r²SCAN is typically 20 to 30% too narrow, by our tests."], "caution": "Some of these results are doubtful; see the notes after them.", "structure": {"cell": {"a": 5.243, "b": 7.387, "c": 5.054}, "sites": [["In", "4c", 0.0562, 0.25, 0.4817], ["Al", "4a", 0, 0, 0], ["O", "4c", 0.4557, 0.25, 0.6113], ["O", "8d", 0.2006, 0.5587, 0.6973]], "relaxed_in": "r²SCAN", "starting_structure": "a calculated one from the Open Quantum Materials Database"}, "values": {"net_doping_per_cm3": [1e+18, 1e+19, 1e+20, 1e+21], "seebeck_coefficient_microvolt_per_K": {"300 K": [-340, -157, -44, null], "600 K": [-430, -238, -85, null], "900 K": [-485, -290, -120, null]}, "seebeck_coefficient_with_scattering_by_density_of_states_microvolt_per_K": {"300 K": [-290, -118, -24, null], "600 K": [-380, -191, -51, null], "900 K": [-432, -238, -77, null]}, "seebeck_coefficient_by_axis_microvolt_per_K": {"a": {"300 K": [-340, -157, -43, null], "600 K": [-430, -238, -84, null], "900 K": [-484, -289, -119, null]}, "b": {"300 K": [-340, -157, -44, null], "600 K": [-431, -238, -85, null], "900 K": [-485, -290, -120, null]}, "c": {"300 K": [-340, -158, -44, null], "600 K": [-431, -239, -85, null], "900 K": [-486, -290, -120, null]}}, "conductivity_over_relaxation_time_1e18_per_ohm_m_s": {"300 K": [0.091, 0.9, 8.1, null], "600 K": [0.087, 0.86, 8.0, null], "900 K": [0.084, 0.83, 7.8, null]}, "conductivity_over_relaxation_time_by_axis_1e18_per_ohm_m_s": {"a": {"300 K": [0.085, 0.84, 7.6, null], "600 K": [0.082, 0.81, 7.4, null], "900 K": [0.078, 0.78, 7.2, null]}, "b": {"300 K": [0.091, 0.9, 8.1, null], "600 K": [0.088, 0.87, 8.0, null], "900 K": [0.084, 0.84, 7.8, null]}, "c": {"300 K": [0.096, 0.95, 8.6, null], "600 K": [0.093, 0.92, 8.5, null], "900 K": [0.089, 0.89, 8.3, null]}}, "fermi_level_above_the_conduction_band_bottom_eV": {"300 K": [-0.04, 0.04, 0.24, null], "600 K": [-0.13, 0.0, 0.23, null], "900 K": [-0.24, -0.05, 0.21, null]}, "conductivity_mass_in_electron_masses": {"300 K": [0.31, 0.31, 0.35, null], "600 K": [0.32, 0.33, 0.35, null], "900 K": [0.34, 0.34, 0.36, null]}, "seebeck_mass_in_electron_masses": {"300 K": [0.3, 0.3, 0.32, null], "600 K": [0.31, 0.31, 0.32, null], "900 K": [0.31, 0.31, 0.32, null]}, "highest_power_factor_over_relaxation_time_1e10_W_per_m_K2_s": {"300 K": 2.3, "600 K": 6.2, "900 K": 11}, "doping_at_that_power_factor_per_cm3": {"300 K": 2e+19, "600 K": 4e+19, "900 K": 8e+19}, "seebeck_coefficient_at_that_power_factor_microvolt_per_K": {"300 K": -129, "600 K": -134, "900 K": -134}, "gap_of_these_bands_eV": 3.21}, "ground_state": {"method": "r²SCAN", "program": "dft", "energy_above_hull_meV_per_atom": 47, "magnetic_order": "none"}, "notes_on_the_results": {"notes": ["The bands have a gap of 3.21 eV, against a gap of 3.21 eV without spin–orbit coupling.", "Within 0.3 eV of their bottom, the conduction bands have minima at Γ (one valley).", "A null Seebeck coefficient at one doping is where the Fermi level would lie over 0.5 eV beyond the gap, which wasn't calculated.", "The remaining notes are on the crystal's structure and ground state.", "Another structure of this formula, one from the Materials Project in space group P6_3/mmc, lies 15 meV per atom below the crystal."]}, "run_times": {"this_property": ["r²SCAN+SOC single point with band energies, 3 runs (20 atoms, 75 k-points): from 10 s (bands at 29 k-points) to 35 s (bands at 76 k-points) on 16 vCPUs, summing to 60 s.", "BoltzTraP2, band interpolation and Boltzmann transport (20 atoms, 14 bands, 126 irreducible k-points): 7 s on 4 vCPUs (AMD EPYC).", "BoltzTraP2, band interpolation and search for valleys (20 atoms, 14 bands, 126 irreducible k-points): 4 s on 4 vCPUs (AMD EPYC).", "Together these used 17 vCPU-minutes."]}}